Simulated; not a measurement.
{"series": "Core levels of the products of the adsorption of the compounds MI4 on bare Mo(110)", "what_changes": "the central atom M", "about": "These values are gathered from the members' own records, and the series may have further members that aren't given here. A pair of members is compared in the methods that have both. The methods disagree on it if two put it in opposite orders, each by more than any stated margin, and it's otherwise too close to tell if one is within that margin. Signs are counted likewise. A percentage is null where the mean size is within the margin. Agreement between methods doesn't show that they're right.", "quantities": [{"quantity": "shift of the named atom's line from the free molecule's, in eV", "methods_and_checks": ["Plane-wave PAW DFT in VASP 6.6.1, as the difference of total energies with and without a core hole, corrected on a surface for the hole's periodic images. Each functional takes the same structure, which r²SCAN+rVV10 in our DFT code relaxed, mostly from a learned potential's proposal. Each element's binding energies are tied to one measured line, so the functionals' agreement on their size shows little, and it's their changes between members that test them. The runs have a frozen core, and on our test molecules r²SCAN's 2p shifts of Al, Si, P and S were on average 6 to 7% larger than all-electron PySCF's, by up to 0.6 eV, and some metals' were off by as large a share or more. A small shift whose initial- and final-state parts nearly cancel can be off by a larger one. A member with unlike atoms of an element gives the sort that its note names. Unless the quantity names an element, that atom can be of another element from one member to the next, as the one that binds comes first. Outside metals each face has its own zero, its vacuum level, so a change of binding energy between faces includes that of their potentials, and spectra wouldn't show it as it stands. Members can differ in their site and coverage, and their own records have the known errors."], "members": [{"member": "SiI4", "note": "2p3/2 of Si, bonded to 4 Mo of the surface; counted from free SiI4's Si bonded to 4 I; its sort is unchecked against measurements", "r²SCAN": -6.06, "RPBE": -5.79, "PBEsol": -5.5}, {"member": "TiI4", "note": "The runs have no spin, and for such a Ti cases with and without spin compare poorly.", "RPBE": -4.6, "PBEsol": -4.33}]}, {"quantity": "I 3d5/2 binding energy from the Fermi level, in eV", "methods_and_checks": ["Plane-wave PAW DFT in VASP 6.6.1, as the difference of total energies with and without a core hole, corrected on a surface for the hole's periodic images. Each functional takes the same structure, which r²SCAN+rVV10 in our DFT code relaxed, mostly from a learned potential's proposal. Each element's binding energies are tied to one measured line, so the functionals' agreement on their size shows little, and it's their changes between members that test them. The runs have a frozen core, and on our test molecules r²SCAN's 2p shifts of Al, Si, P and S were on average 6 to 7% larger than all-electron PySCF's, by up to 0.6 eV, and some metals' were off by as large a share or more. A small shift whose initial- and final-state parts nearly cancel can be off by a larger one. A member with unlike atoms of an element gives the sort that its note names. Unless the quantity names an element, that atom can be of another element from one member to the next, as the one that binds comes first. Outside metals each face has its own zero, its vacuum level, so a change of binding energy between faces includes that of their potentials, and spectra wouldn't show it as it stands. Members can differ in their site and coverage, and their own records have the known errors."], "members": [{"member": "SiI4", "note": "3d5/2 of I, bonded to 3 Mo of the surface; its sort is unchecked against measurements", "r²SCAN": 620.05, "RPBE": 620.11, "PBEsol": 620.12}, {"member": "TiI4", "note": "3d5/2 of I, bonded to 3 Mo of the surface; its sort is unchecked against measurements", "r²SCAN": 620.2, "RPBE": 620.23, "PBEsol": 620.22}], "agreement": {"margin": 0.1, "all methods": {"on_each_member's_sign": {"agree": 2, "disagree": 0}, "on_each_pair's_order": {"agree": 0, "disagree": 0, "too_close_to_tell": 1}}, "RPBE against r²SCAN": {"on_each_member's_sign": {"agree": 2, "disagree": 0}, "on_each_pair's_order": {"agree": 1, "disagree": 0}, "mean_difference": 0.045, "mean_absolute_difference_as_percent_of_the_mean_size": 0.0, "mean_absolute_difference_in_changes_between_members_as_percent_of_their_mean_size": 20.0}, "PBEsol against r²SCAN": {"on_each_member's_sign": {"agree": 2, "disagree": 0}, "on_each_pair's_order": {"agree": 0, "disagree": 0, "too_close_to_tell": 1}, "mean_difference": 0.045, "mean_absolute_difference_as_percent_of_the_mean_size": 0.0, "mean_absolute_difference_in_changes_between_members_as_percent_of_their_mean_size": 33.3}}}, {"quantity": "shift from the substrate's own line, of a surface atom that the species has changed, in eV", "methods_and_checks": ["Plane-wave PAW DFT in VASP 6.6.1, as the difference of total energies with and without a core hole, corrected on a surface for the hole's periodic images. Each functional takes the same structure, which r²SCAN+rVV10 in our DFT code relaxed, mostly from a learned potential's proposal. Each element's binding energies are tied to one measured line, so the functionals' agreement on their size shows little, and it's their changes between members that test them. The runs have a frozen core, and on our test molecules r²SCAN's 2p shifts of Al, Si, P and S were on average 6 to 7% larger than all-electron PySCF's, by up to 0.6 eV, and some metals' were off by as large a share or more. A small shift whose initial- and final-state parts nearly cancel can be off by a larger one. A member with unlike atoms of an element gives the sort that its note names. Unless the quantity names an element, that atom can be of another element from one member to the next, as the one that binds comes first. Outside metals each face has its own zero, its vacuum level, so a change of binding energy between faces includes that of their potentials, and spectra wouldn't show it as it stands. Members can differ in their site and coverage, and their own records have the known errors."], "members": [{"member": "SiI4", "note": "3d5/2 of surface Mo bonded to 10 Mo, and to Si and I of the species; its sort is unchecked against measurements", "r²SCAN": -0.13, "RPBE": -0.15, "PBEsol": -0.15}, {"member": "TiI4", "note": "3d5/2 of surface Mo bonded to 10 Mo, and to Ti and I of the species; its sort is unchecked against measurements", "r²SCAN": -0.34, "RPBE": -0.33, "PBEsol": -0.33}], "agreement": {"margin": 0.1, "all methods": {"on_each_member's_sign": {"agree": 2, "disagree": 0}, "on_each_pair's_order": {"agree": 1, "disagree": 0}}, "RPBE against r²SCAN": {"on_each_member's_sign": {"agree": 2, "disagree": 0}, "on_each_pair's_order": {"agree": 1, "disagree": 0}, "mean_difference": -0.005, "mean_absolute_difference_as_percent_of_the_mean_size": 6.4, "mean_absolute_difference_in_changes_between_members_as_percent_of_their_mean_size": 14.3}, "PBEsol against r²SCAN": {"on_each_member's_sign": {"agree": 2, "disagree": 0}, "on_each_pair's_order": {"agree": 1, "disagree": 0}, "mean_difference": -0.005, "mean_absolute_difference_as_percent_of_the_mean_size": 6.4, "mean_absolute_difference_in_changes_between_members_as_percent_of_their_mean_size": 14.3}}}]}